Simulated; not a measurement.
{"step": "Ir(CH2CHCH2)(CO)3* → Ir(CH2CCH2)(CO)3* + H*", "covered_by": "O*, 12 in the cell, or 7.4 a nm²", "face": "Ir(111)", "about": "Part of a network of reactions for the thermal atomic layer deposition of Ir on itself. The slab was cut from the crystal at rev-vdW-DF2's lattice (a = 3.859 Å), and is 11.1 Å thick, with its lowest 67% of atoms held. In rev-vdW-DF2's tests of this slab with Cl, CO and an adatom, a finer k-mesh than the energies' moved an energy of adsorption by up to 0.02 eV (1.0%), a wider cell (where the site was the same) by 0.05 eV (2.3%), and more held layers by 0.06 eV (2.9%), where the percentages are of those energies' mean size.", "method": "Plane-wave PAW DFT in our DFT code. rev-vdW-DF2 made the structures and vibrations, from starts that learned potentials proposed, and r²SCAN+rVV10, optB88-vdW and RPBE are single points on those structures. optB88-vdW is close kin to rev-vdW-DF2, so their agreement shows little. RPBE has no dispersion, so it binds large fragments too weakly, to the slab and to each other. A star marks what is adsorbed. Energies are electronic, with no zero-point energy unless they say so. PET-MAD ran with D3 dispersion. The slab is Ir150, with its lowest 100 atoms held, in a cell of 1.61 nm² by 30 Å, with a dipole correction. Its k-mesh is 2×2 shifted for structures and 3×3 shifted for energies, which are extrapolated from a Gaussian smearing of 0.2 eV. Each energy had a search for lower electronic states. rev-vdW-DF2's also tested for a magnet, and the other methods have spin only where it found one. In a bond or a structure the slab's atoms are marked (s) and the layer's (l), and z is from the slab's highest atom under the layer alone. Atoms count as bonded within 1.22 times the sum of their covalent radii plus 0.1 Å, and hollows of different stacking aren't told apart. Wavenumbers are with the slab held still, so by the reduced mass the stretch of a bond to one of its atoms is too low, by up to about half where that atom is much the lighter. The layer is held still too, so the stretch of a heavy atom's bond to one of its light atoms can be several times too low. The layer's copies are spectators, and whatever the equation names is added to them. Every structure has that same count, which stay whole on the slab but are arranged anew, and its energy is taken against the layer alone, as its own search arranged it, which needn't be the lowest way. What is added can squeeze the spectators into the rest of a small cell, which can cost more than on a wide face at this coverage. Only a metal atom that is added, bare or in a complex, may bond to spectators, and not if one of its ligands is their like. Any other bond to one counts as another species, and so as another step. Whether such a layer would form, or last at a process's temperature, isn't tested here. Each reactant and product is at its lowest found, in a cell of its own with the whole layer. But Ir(CH2CHCH2)(CO)3* was sought by landing the free molecule, so a lower form may lie behind a barrier. A path may pass through such a form, and the values still count from the given one.", "the_layer_alone_in_rev-vdW-DF2": {"copies_by_their_bonds": {"O to 3 Ir": 12}}, "search": "The learned potential PET-MAD began 18 scans and 40 guesses with the bonds half made, tried tops in 80 further arrangements of the spectators, and refined the lowest. A further search put DFT's top on the clean face among the spectators. Another search began from a low pose of Ir(CH2CHCH2)(CO)3* that DFT had relaxed, and DFT also tried pulling that apart. DFT tried only the lowest few paths, and a lower one may exist. Moves between sites, of the spectators too, are taken to be faster than the step.", "known_errors": ["Against 15 barriers of small molecules on Ru, Rh, Ir and NiAl, derived from measurements (three are those of functionals that match molecular beams, one of them RPBE), the mean absolute error was 0.41 eV (46% of the mean size) in rev-vdW-DF2, 0.50 (55%) in r²SCAN+rVV10, 0.35 (39%) in optB88-vdW and 0.16 (18%) in RPBE. On average rev-vdW-DF2 put the 7 from the gas 0.56 eV (77%) too low, the 5 splittings on the surface 0.29 eV (31%) too low and the 3 recombinations 0.28 eV (22%) too high. In rev-vdW-DF2, 29 differences between them of over 0.2 eV (0.87 on average) were 58% off, and 86% had the right sign. So rev-vdW-DF2 missed our pass mark (0.2 eV and 25%, with differences under 50% off and 85% right in sign). RPBE met it. Trends between faces are barely tested. No measured case had a halogen, a precursor or a large ligand, or was on Mo or a silicide.", "In all 26 whole reactions that were checked against tabulated enthalpies (of metal halides, carbonyls and RuO₄), all four methods put the way from the gaseous precursor to the film too far uphill, by a mean 1.6 to 1.9 eV a molecule (47% to 57% of the mean size). Their spread doesn't show this error, and how it's shared among the steps is unknown.", "That check is of clean faces. Among spectators only two values were checked, water's binding among O on Ru and CO's barrier to burning among O on Rh (with 0.44 of a layer, against the measured 0.5), and the mean absolute error was 0.18 eV (20% of the mean size) in rev-vdW-DF2, 0.33 (37%) in r²SCAN+rVV10, 0.18 (21%) in optB88-vdW and 0.27 (30%) in RPBE. These are too few for a pass.", "A lower arrangement may exist. A fragment that is no step's reactant has seldom had such a start.", "Of 161 random states and tops on covered faces, a search twice as long from another seed found one lower by over 0.1 eV for 29 (18%), by 1.12 eV at most, and only a higher one for 25. It found one for 1 of the 2 that had none.", "In 14 random cases with no spin in the narrower cells, VASP's r²SCAN+rVV10 gave the saddles' heights over their two ends within 0.008 eV of this program's on average (1.0% of their mean size), and 0.04 eV at worst."], "outcome": "The top is a saddle that was converged on DFT's forces, with a negative curvature along its mode. DFT relaxations from its two sides gave the structures before and after it. Those could stop at 0.05 eV/Å, so either may be a shelf and no true minimum.", "top_above_the_reactants_eV": {"covered": {"rev-vdW-DF2": 0.81, "r²SCAN+rVV10": 0.74, "optB88-vdW": 0.92, "RPBE": 1.0, "range": "0.26 eV, 30% of their mean size (0.18 eV without RPBE)"}, "clean": {"rev-vdW-DF2": 0.44, "r²SCAN+rVV10": 0.4, "optB88-vdW": 0.51, "RPBE": 0.52}}, "top_above_the_free_molecule_eV": {"covered": {"rev-vdW-DF2": -1.76, "r²SCAN+rVV10": -2.49, "optB88-vdW": -1.53, "RPBE": 0.81, "range": "3.30 eV, 200% of their mean size (0.96 eV without RPBE)", "signs": "differ, but only by RPBE's"}, "clean": {"rev-vdW-DF2": -3.47, "r²SCAN+rVV10": -4.17, "optB88-vdW": -3.27, "RPBE": -1.27}}, "rise_of_the_top_from_the_clean_face_eV": {"rev-vdW-DF2": 1.71, "r²SCAN+rVV10": 1.68, "optB88-vdW": 1.74, "RPBE": 2.08, "range": "0.40 eV, 22% of their mean size (0.06 eV without RPBE)", "signs": "agree"}, "entrance": "PET-MAD pressed the molecule through the layer onto the slab and lifted it off in several ways, and DFT relaxed only the highest point of the lowest one or two, with the height of its centre held and springs that keep its bonds from stretching far, which can raise it. A point whose layer then moved by over 0.8 Å is passed over, so the easiest way in may be lower. It lay 4.0 Å from the slab, and at -0.37 eV against the free molecule in rev-vdW-DF2. So no clear barrier over the gas was seen, but the potential may hide one further in.", "rates": {"about": "By transition-state theory, at kT/h over the highest in free energy of the top and the two sides, with no tunnelling, diffusion or count of equivalent paths. Where two fragments meet, a constant is per site, and is to be multiplied by both coverages. The adsorbate's atoms vibrate harmonically on a rigid slab, with imaginary modes and those under 50 cm⁻¹ raised to that, which understates the entropy of what is loosely bound. They leave out the layer's own vibrations and the entropy of its arrangements. The products apart have no energy here, so no rise to them is counted.", "°C": [200, 300, 400], "forward": {"rev-vdW-DF2_zero_point_change_to_the_top_eV": -0.16, "rev-vdW-DF2_prefactor_over_the_top_at_300_°C_per_s": "1.3e+13", "log10_rate_constant_per_s": {"rev-vdW-DF2": [6.1, 7.4, 8.3], "r²SCAN+rVV10": [6.9, 8.0, 8.9], "optB88-vdW": [5.0, 6.5, 7.5], "RPBE": [4.1, 5.8, 6.9], "range": [2.8, 2.2, 2.0], "range_without_RPBE": [1.9, 1.5, 1.4]}}, "from_the_gas": {"about": "Of an ideal gas that is trapped at every collision, and then either leaves or takes this step, on 15 sites a nm². It assumes a free way to where the path begins, which may be a ready hole in the layer, so the real chance may be orders of magnitude lower.", "collisions_per_site_and_s_at_10_Pa": [4500.0, 4100.0, 3800.0], "log10_chance_per_collision_if_the_way_in_is_free": {"rev-vdW-DF2": [0.0, 0.0, 0.0], "r²SCAN+rVV10": [0.0, 0.0, 0.0], "optB88-vdW": [0.0, 0.0, 0.0], "RPBE": [-15.3, -13.9, -12.9], "range": [15.3, 13.9, 12.9], "range_without_RPBE": [0.0, 0.0, 0.0]}}}, "in_rev-vdW-DF2": {"apart": {"Ir(CH2CHCH2)(CO)3*": "Ir to 3 Ir; C to 1 Ir (×2); C to 3 Ir"}, "along_the_path": {"before": {"eV_against_the_top_on_the_structures_mesh": -0.06, "parting_C5–H6_Å": 1.22, "bonded": "Ir to 3 Ir; C to 2 Ir; H to 1 Ir; C to 1 Ir (×3)"}, "top": {"eV_against_the_top_on_the_structures_mesh": 0.0, "parting_C5–H6_Å": 1.47, "bonded": "Ir to 3 Ir; C to 2 Ir; H to 1 Ir; C to 1 Ir (×3)"}, "after": {"eV_against_the_top_on_the_structures_mesh": -0.3, "parting_C5–H6_Å": 2.25, "bonded": "Ir to 3 Ir; C to 2 Ir; H to 1 Ir; C to 1 Ir (×3)"}}, "at_the_top": {"bonds_to_the_slab_Å": {"Ir1–Ir(s)": [2.65, 2.72, 2.93], "C5–Ir(s)": [2.2, 2.25], "H6–Ir(s)": [1.66], "C7–Ir(s)": [2.11], "C10–Ir(s)": [2.08], "C14–Ir(s)": [2.04]}, "own_bonds_Å": {"Ir1–C2": 2.18, "C2–C5": 1.47, "C5–C7": 1.49, "Ir1–C10": 2.05, "C10–O11": 1.17, "Ir1–C12": 1.89, "C12–O13": 1.15, "Ir1–C14": 2.05, "C14–O15": 1.18}, "bader_charge_e": -0.14, "bader_charges_e": {"Ir1": 0.5, "C2": -0.11, "C5": -0.17, "C7": -0.1, "C10": 0.84, "O11": -1.06, "C12": 1.0, "O13": -1.07, "C14": 0.86, "O15": -1.06}, "work_function_eV": {"the_layer_alone": 6.26, "with_it": 5.93}, "wavenumbers_cm-1": "562i 45 64 69 72 90 104 131 211 221 226 253 293 366 373 389 392 432 443 451 475 482 515 550 563 593 665 745 798 894 1010 1038 1058 1091 1182 1385 1411 1823 1837 1917 2037 2935 2982 3000 3053", "to_the_nearest_spectators_Å": ["H4–O(l) 2.53", "H8–O(l) 2.71", "O11–O(l) 2.72"], "structure_Å": "Ir1 0.00 0.00 2.23; C2 -1.17 -1.75 2.79; H3 -0.92 -2.12 3.79; H4 -2.24 -1.50 2.71; C5 -0.61 -2.56 1.70; H6 -1.66 -3.59 1.62; C7 0.65 -3.34 1.92; H8 1.43 -2.77 2.44; H9 0.49 -4.32 2.41; C10 1.14 1.70 2.04; O11 1.55 2.55 2.74; C12 0.38 0.08 4.07; O13 0.64 0.10 5.19; C14 -1.70 1.14 2.08; O15 -2.38 1.57 2.94; Ir(s) -0.24 -1.31 -0.07; Ir(s) -1.62 1.09 0.05; Ir(s) 1.14 1.14 0.04; Ir(s) -1.59 -3.60 -0.04; Ir(s) 1.13 -3.62 -0.12; O(l) -4.23 -2.03 1.24; O(l) 3.75 -2.01 1.25; O(l) 3.80 2.73 1.23"}}, "doubts": ["Some of these results are doubtful; see the notes after them."], "notes_on_the_results": {"doubts": ["Ir(CH2CHCH2)(CO)3* has a ligand that touches its Ir only by another atom than the usual C, which is 2.72 Å away.", "In rev-vdW-DF2 2 of 6 starts of Ir(CH2CHCH2)(CO)3* didn't stay as they were. The lowest of those became Ir(CH2CHCH2)(CO)2* + CO*, 0.44 eV above the given state, which may be short-lived.", "Ir(CH2CHCH2)(CO)3* on the clean face has a ligand that touches its Ir only by another atom than the usual C, which is 2.81 Å away.", "Ir(CH2CHCH2)(CO)3* on the clean face is 0.35 eV higher in rev-vdW-DF2 in the lowest pose found with no bond past the usual limit.", "In rev-vdW-DF2 2 of 6 starts of Ir(CH2CHCH2)(CO)3* on the clean face didn't stay as they were. The lowest of those became Ir(CH2CHCH2)(CO)2* + CO*, 0.31 eV below the given state, which may be short-lived.", "On PET-MAD 58 of 112 starts of Ir(CH2CHCH2)(CO)3* on the clean face broke up, so it may split as it lands. Its state is only the lowest that stayed whole."]}, "run_times": ["a search for a fragment's layers with the learned potential PET-MAD (179 atoms): 2,130 s on 16 vCPUs (AMD EPYC).", "anneals by molecular dynamics, and relaxations with a learned potential, and not DFT (162 atoms): 146 s on one shared H100.", "relaxations with a learned potential, and not DFT (162 atoms): 1 s on one shared H100.", "rev-vdW-DF2 relaxation of a slab in our DFT code, 4 runs (162 atoms): 179 to 242 s each on 16 vCPUs (AMD EPYC).", "a run of our DFT code that needed more memory, 3 runs (162 to 177 atoms): 199 to 470 s each on 16 vCPUs (AMD EPYC, Intel Xeon).", "rev-vdW-DF2 single point on a slab in our DFT code, with a search for lower electronic states, 3 runs (162 to 177 atoms): 805 to 1,369 s each on 32 vCPUs (AMD EPYC, Intel Xeon).", "a search for a fragment's poses with the learned potential PET-MAD (165 atoms): 4,742 s on 16 vCPUs (AMD EPYC).", "a search for a step's saddles with the learned potential PET-MAD, 4 runs (165 to 177 atoms): 572 to 4,285 s each on 16 vCPUs (AMD EPYC, Intel Xeon).", "a search for a fragment's poses among spectators with the learned potential PET-MAD (177 atoms): 2,349 s on 16 vCPUs (Intel Xeon).", "rev-vdW-DF2 search for a saddle and its ends in our DFT code, with the learned potential PET-MAD choosing the steps, 4 runs (177 atoms): 2,467 to 19,263 s each on 16 vCPUs (Intel Xeon).", "r²SCAN+rVV10 single point on a slab in our DFT code, with a search for lower electronic states, 2 runs (162 to 177 atoms): 582 to 1,154 s each on 16 vCPUs (AMD EPYC, Intel Xeon).", "optB88-vdW single point on a slab in our DFT code, with a search for lower electronic states, 2 runs (162 to 177 atoms): 267 to 315 s each on 16 vCPUs (AMD EPYC).", "RPBE single point on a slab in our DFT code, with a search for lower electronic states, 2 runs (162 to 177 atoms): 204 to 264 s each on 16 vCPUs (Intel Xeon).", "rev-vdW-DF2 single point on a slab in our DFT code, with a search for lower electronic states (162 atoms): 308 s on 16 vCPUs (Intel Xeon).", "rev-vdW-DF2 force constants of an adsorbate by finite differences in our DFT code, 3 runs (177 atoms): 1,915 to 5,671 s each on 16 vCPUs (AMD EPYC, Intel Xeon)."]}